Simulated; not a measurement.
{"formula": "Nb6PtSn", "space_group": "Pm-3", "property": "orbital make-up of the electronic states", "method": {"name": "r²SCAN, with Löwdin's projections of the states", "program": "our DFT code", "known_error": "In our tests on 61 crystals, our DFT code and VASP agreed within 0.05 eV on a centre and 1 point on a share nine times in ten, but another choice of orbitals often changes a share by 10 to 60% of itself, and typically moves a centre by 0.1 eV, or by 0.3 for an early metal's d and 0.7 for a metal's p."}, "notes": ["Our DFT code projects the states on free atoms' orbitals, made orthogonal by Löwdin's method, and our own script averages over energy, so counts and shares are approximate.", "A shell's centre is the mean energy of the middle 80% of its filled states, over all its element's atoms, and its marks are the means around their 10% and 90% points. Its count includes its share of the bonds, so a formally empty shell has one too.", "Energies are from the Fermi level, and states are counted down to −12 eV, or −17 for Nb 4d, Sn 5s and Sn 5p. A shell may have gaps between its marks, so its centre is a mean and needn't be a level. Weight in a distant band can pull a mark far out, and the centre too.", "Densities of states are of both spins, and are converged to about 5%, except beside narrow peaks and in dips. Those at the Fermi level are averaged over about 0.1 eV, so beside a steep edge they take in its tail.", "The rest of the states lies in shells that aren't named, such as most elements' outer s, or in no orbital, as between the atoms. Most metals' empty p shells aren't projected on, so their neighbours' counts and shares take in part of that weight.", "These states are calculated without spin–orbit coupling, which would split Pt 5d and Sn 5p."], "caution": "The crystal's structure or ground state is in some doubt; see the notes after the results.", "values": {"filled_shells": {"Nb 4d": {"electrons_per_atom": 4.3, "centre_eV": -2.14, "lower_mark_eV": -4.7, "upper_mark_eV": -0.4}, "Pt 5d": {"electrons_per_atom": 8.7, "centre_eV": -4.25, "lower_mark_eV": -4.9, "upper_mark_eV": -2.3}, "Sn 5s": {"electrons_per_atom": 1.2, "centre_eV": -8.73, "lower_mark_eV": -9.2, "upper_mark_eV": -5.2}, "Sn 5p": {"electrons_per_atom": 2.8, "centre_eV": -3.63, "lower_mark_eV": -5.1, "upper_mark_eV": -1.5}}, "states_at_the_fermi_level_per_eV_per_atom": 1.33, "mean_states_per_eV_per_atom_in_ranges_from_the_fermi_level": {"−1.5 to 0 eV": 0.88, "−0.3 to 0 eV": 1.17, "0 to 0.3 eV": 1.33, "0 to 1.5 eV": 0.69}, "shares_at_the_fermi_level_percent": {"Nb 4d": 82, "Pt 5d": 6, "Sn 5p": 2, "the rest": 10}, "states_at_the_fermi_level_per_eV_per_atom_of_its_element": {"Nb 4d": 1.44, "Pt 5d": 0.66, "Sn 5s": 0.038, "Sn 5p": 0.24}}, "structure": {"cell": {"a": 5.235}, "sites": [["Nb", "6f", 0.2436, 0, 0.5], ["Pt", "1a", 0, 0, 0], ["Sn", "1b", 0.5, 0.5, 0.5]], "relaxed_in": "r²SCAN", "starting_structure": "a calculated one from the Open Quantum Materials Database"}, "ground_state": {"method": "r²SCAN", "program": "our DFT code", "energy_above_hull_meV_per_atom": 41, "magnetic_order": "ferromagnetic", "kind_of_order_is_decided_in_this_method": false}, "notes_on_the_results": {"notes": ["Within 1.5 eV of the Fermi level the density of states, per eV and atom and averaged over about 0.1 eV, is highest (1.40) at +0.10 eV. It stays above half of that from −0.38 to +0.53 eV. Within 1.5 eV of the Fermi level it is lowest (0.35) at +1.05 eV.", "The remaining notes are on the crystal's structure and ground state.", "The magnetic order is undecided, since the lowest states are too close to rank with confidence. DFT often gives a metal weak moments that the real one lacks, so this one's may not be real."]}, "run_times": {"this_property": ["Our DFT code, r²SCAN single point with density of states (8 atoms, 7×7×7 k-mesh, 13×13×13 k-mesh for the density of states, spin-polarised): 19 s on 16 vCPUs (AMD EPYC)."]}}